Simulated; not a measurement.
{"series": "Core levels after adsorption of the compounds MF6 on bare GaAs(110)", "what_changes": "the central atom M", "about": "These values are gathered from the members' own records, and the series may have further members that aren't given here. A pair of members is compared in the methods that have both. The methods disagree on it if two put it in opposite orders, each by more than any stated margin, and it's otherwise too close to tell if one is within that margin. Signs are counted likewise. A percentage is null where the mean size is within the margin. Agreement between methods doesn't show that they're right.", "quantities": [{"quantity": "shift of the named atom's line from the free molecule's, in eV", "methods_and_checks": ["Plane-wave PAW DFT in VASP 6.6.1, as the difference of total energies with and without a core hole, corrected on a surface for the hole's periodic images. Each functional takes the same structure, which r²SCAN+rVV10 in our DFT code relaxed, mostly from a learned potential's proposal. Each element's binding energies are tied to one measured line, so the functionals' agreement on their size shows little, and it's their changes between members that test them. The runs have a frozen core, and on our test molecules r²SCAN's 2p shifts of Al, Si, P and S were on average 6 to 7% larger than all-electron PySCF's, by up to 0.6 eV, and some metals' were off by as large a share or more. A small shift whose initial- and final-state parts nearly cancel can be off by a larger one. A member with unlike atoms of an element gives the sort that its note names. Unless the quantity names an element, that atom can be of another element from one member to the next, as the one that binds comes first. Outside metals each face has its own zero, its vacuum level, so a change of binding energy between faces includes that of their potentials, and spectra wouldn't show it as it stands. Members can differ in their site and coverage, and their own records have the known errors."], "members": [{"member": "MoF6", "note": "3d5/2 of Mo in MoF6, bonded to 6 F, and to As of the surface; counted from free MoF6's Mo bonded to 6 F; its own record has a doubt; its sort is unchecked against measurements. Its energy was slow to settle, probably as electrons drifted into a level that the hole pulls down, so every functional's value may include some or all of that transfer.", "r²SCAN": -6.04, "HSE06": -6.42, "PBEsol": -5.79}, {"member": "WF6", "note": "4f7/2 of W in WF6, bonded to 6 F, and to As of the surface; counted from free WF6's W bonded to 6 F; its own record has a doubt; its sort is unchecked against measurements. Its energy was slow to settle, probably as electrons drifted into a level that the hole pulls down, so every functional's value may include some or all of that transfer.", "r²SCAN": -4.79, "HSE06": -4.95, "PBEsol": -4.6}], "agreement": {"margin": 0.1, "all methods": {"on_each_member's_sign": {"agree": 2, "disagree": 0}, "on_each_pair's_order": {"agree": 1, "disagree": 0}}, "HSE06 against r²SCAN": {"on_each_member's_sign": {"agree": 2, "disagree": 0}, "on_each_pair's_order": {"agree": 1, "disagree": 0}, "mean_difference": -0.27, "mean_absolute_difference_as_percent_of_the_mean_size": 5.0, "mean_absolute_difference_in_changes_between_members_as_percent_of_their_mean_size": 17.6}, "PBEsol against r²SCAN": {"on_each_member's_sign": {"agree": 2, "disagree": 0}, "on_each_pair's_order": {"agree": 1, "disagree": 0}, "mean_difference": 0.22, "mean_absolute_difference_as_percent_of_the_mean_size": 4.1, "mean_absolute_difference_in_changes_between_members_as_percent_of_their_mean_size": 4.8}}}, {"quantity": "F 1s binding energy from the clean face's vacuum level, in eV", "methods_and_checks": ["Plane-wave PAW DFT in VASP 6.6.1, as the difference of total energies with and without a core hole, corrected on a surface for the hole's periodic images. Each functional takes the same structure, which r²SCAN+rVV10 in our DFT code relaxed, mostly from a learned potential's proposal. Each element's binding energies are tied to one measured line, so the functionals' agreement on their size shows little, and it's their changes between members that test them. The runs have a frozen core, and on our test molecules r²SCAN's 2p shifts of Al, Si, P and S were on average 6 to 7% larger than all-electron PySCF's, by up to 0.6 eV, and some metals' were off by as large a share or more. A small shift whose initial- and final-state parts nearly cancel can be off by a larger one. A member with unlike atoms of an element gives the sort that its note names. Unless the quantity names an element, that atom can be of another element from one member to the next, as the one that binds comes first. Outside metals each face has its own zero, its vacuum level, so a change of binding energy between faces includes that of their potentials, and spectra wouldn't show it as it stands. Members can differ in their site and coverage, and their own records have the known errors."], "members": [{"member": "MoF6", "note": "1s of F in MoF6, bonded to Mo; its own record has a doubt; its sort is unchecked against measurements. Its energy was slow to settle, probably as electrons drifted into a level that the hole pulls down, so every functional's value may include some or all of that transfer.", "r²SCAN": 689.66, "HSE06": 689.64, "PBEsol": 689.62}, {"member": "WF6", "note": "1s of F in WF6, bonded to W; its own record has a doubt; its sort is unchecked against measurements. Its energy was slow to settle, probably as electrons drifted into a level that the hole pulls down, so every functional's value may include some or all of that transfer.", "r²SCAN": 690.11, "HSE06": 690.07, "PBEsol": 690.04}], "agreement": {"margin": 0.1, "all methods": {"on_each_member's_sign": {"agree": 2, "disagree": 0}, "on_each_pair's_order": {"agree": 1, "disagree": 0}}, "HSE06 against r²SCAN": {"on_each_member's_sign": {"agree": 2, "disagree": 0}, "on_each_pair's_order": {"agree": 1, "disagree": 0}, "mean_difference": -0.03, "mean_absolute_difference_as_percent_of_the_mean_size": 0.0, "mean_absolute_difference_in_changes_between_members_as_percent_of_their_mean_size": 4.4}, "PBEsol against r²SCAN": {"on_each_member's_sign": {"agree": 2, "disagree": 0}, "on_each_pair's_order": {"agree": 1, "disagree": 0}, "mean_difference": -0.055, "mean_absolute_difference_as_percent_of_the_mean_size": 0.0, "mean_absolute_difference_in_changes_between_members_as_percent_of_their_mean_size": 6.7}}}, {"quantity": "shift from the substrate's own line, of a surface atom that the species has changed, in eV", "methods_and_checks": ["Plane-wave PAW DFT in VASP 6.6.1, as the difference of total energies with and without a core hole, corrected on a surface for the hole's periodic images. Each functional takes the same structure, which r²SCAN+rVV10 in our DFT code relaxed, mostly from a learned potential's proposal. Each element's binding energies are tied to one measured line, so the functionals' agreement on their size shows little, and it's their changes between members that test them. The runs have a frozen core, and on our test molecules r²SCAN's 2p shifts of Al, Si, P and S were on average 6 to 7% larger than all-electron PySCF's, by up to 0.6 eV, and some metals' were off by as large a share or more. A small shift whose initial- and final-state parts nearly cancel can be off by a larger one. A member with unlike atoms of an element gives the sort that its note names. Unless the quantity names an element, that atom can be of another element from one member to the next, as the one that binds comes first. Outside metals each face has its own zero, its vacuum level, so a change of binding energy between faces includes that of their potentials, and spectra wouldn't show it as it stands. Members can differ in their site and coverage, and their own records have the known errors."], "members": [{"member": "MoF6", "note": "3d5/2 of surface As bonded to 3 Ga, and to Mo of the species; its sort is unchecked against measurements", "r²SCAN": 0.23, "HSE06": 0.35, "PBEsol": 0.2}, {"member": "WF6", "note": "3d5/2 of surface As bonded to 3 Ga, and to W of the species; its sort is unchecked against measurements", "r²SCAN": 0.22, "HSE06": 0.27, "PBEsol": 0.19}], "agreement": {"margin": 0.1, "all methods": {"on_each_member's_sign": {"agree": 2, "disagree": 0}, "on_each_pair's_order": {"agree": 0, "disagree": 0, "too_close_to_tell": 1}}, "HSE06 against r²SCAN": {"on_each_member's_sign": {"agree": 2, "disagree": 0}, "on_each_pair's_order": {"agree": 0, "disagree": 0, "too_close_to_tell": 1}, "mean_difference": 0.085, "mean_absolute_difference_as_percent_of_the_mean_size": 37.8, "mean_absolute_difference_in_changes_between_members_as_percent_of_their_mean_size": null}, "PBEsol against r²SCAN": {"on_each_member's_sign": {"agree": 2, "disagree": 0}, "on_each_pair's_order": {"agree": 0, "disagree": 0, "too_close_to_tell": 1}, "mean_difference": -0.03, "mean_absolute_difference_as_percent_of_the_mean_size": 13.3, "mean_absolute_difference_in_changes_between_members_as_percent_of_their_mean_size": null}}}]}